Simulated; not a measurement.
{"formula": "AgNb(PO4)2", "space_group": "C2/m", "property": "dielectric response", "method": {"name": "r²SCAN perturbation theory, at 0 K", "program": "dft", "known_error": "In our tests against measurements, in r²SCAN, electronic permittivities under 5, in transition metals' compounds, were typically 10% off (4 crystals), and static ones under 20 were 4% off (85, mostly measured at room temperature)."}, "notes": ["The indices and the reflectance, at normal incidence, hold well below the gap and above the vibrations, and the polarisability is by Clausius and Mossotti's relation. A single permittivity is a mean over directions, and the single index and the reflectance follow from the mean electronic permittivity. The principal indices are listed lowest first, and the birefringence is their spread.", "Tensors have x along a and y in the plane of a and b, and a Born tensor is that of the atom at its site's listed position, with a row for each direction of the field. An element's sites are numbered in the structure's order.", "The listed frequencies are harmonic, at Γ and transverse, with each degenerate set given once. Stability away from Γ wasn't calculated.", "The remaining notes are on the crystal's structure and ground state.", "r²SCAN puts Cu's and Ag's filled d levels too high, so such a compound's gap is typically 0.8 to 1.5 eV too narrow, and can close."], "structure": {"cell": {"a": 8.635, "b": 5.275, "c": 8.038, "beta": 98.95}, "sites": [["Ag", "2a", 0, 0, 0], ["Nb", "2c", 0, 0, 0.5], ["P", "4i", 0.3177, 0, 0.2892], ["O", "4i", 0.1997, 0, 0.4176], ["O", "4i", 0.2401, 0, 0.1112], ["O", "8j", 0.076, 0.2647, 0.6672]], "relaxed_in": "r²SCAN", "starting_structure": "a calculated one from the Alexandria database"}, "values": {"static_permittivity": 10.2, "electronic_permittivity": 3.31, "ionic_permittivity": 6.86, "refractive_index": 1.82, "principal_refractive_indices": [1.768, 1.824, 1.865], "birefringence": 0.098, "reflectance_below_the_gap": 0.084, "electronic_polarisability_Å3_per_formula_unit": 18.8, "static_permittivity_tensor": [[11.6, 0, 0.26], [0, 11.9, 0], [0.26, 0, 6.98]], "electronic_permittivity_tensor": [[3.46, 0, 0.08], [0, 3.33, 0], [0.08, 0, 3.14]], "born_charges_e": [{"site": "Ag", "mean": 1.12, "tensor": [[1.4, 0, 0.2], [0, 0.6, 0], [0.46, 0, 1.36]]}, {"site": "Nb", "mean": 6.69, "tensor": [[7.49, 0, 1.5], [0, 7.43, 0], [-0.71, 0, 5.16]]}, {"site": "P", "mean": 4.67, "tensor": [[5.04, 0, -0.25], [0, 5.14, 0], [0.49, 0, 3.83]]}, {"site": "O1", "mean": -2.3, "tensor": [[-4.31, 0, 1.51], [0, -1.15, 0], [1.12, 0, -1.44]]}, {"site": "O2", "mean": -1.58, "tensor": [[-1.55, 0, -0.45], [0, -1.09, 0], [-0.58, 0, -2.09]]}, {"site": "O3", "mean": -2.35, "tensor": [[-1.81, -1.32, -0.83], [-1.17, -3.45, -1.45], [-0.45, -0.9, -1.78]]}], "infrared_active_frequencies_cm-1": [43, 56, 128, 152, 220, 225, 267, 305, 383, 393, 422, 515, 592, 637, 884, 897, 1029, 1195], "permittivity_that_each_adds": [0.04, 0.62, 0.16, 0.16, 0.09, 0.88, 1.75, 1.06, 0.29, 0.27, 0.2, 0.06, 0.0, 0.05, 0.51, 0.51, 0.09, 0.11], "other_optical_frequencies_cm-1": [58, 124, 146, 225, 265, 359, 423, 436, 535, 571, 627, 916, 917, 1081, 1256], "highest_polar_longitudinal_frequency_cm-1": 1272}, "ground_state": {"method": "r²SCAN", "program": "dft", "energy_above_hull_meV_per_atom": 16, "magnetic_order": "none"}, "notes_on_the_results": {"notes": ["Of the 6.86 that the ions add to the mean permittivity, 1.75 comes from the vibration at 267 cm⁻¹ (kinetic energy 52% Nb and 48% O), 1.06 from that at 305 cm⁻¹ (63% O, 21% Nb and 13% Ag) and 0.88 from that at 225 cm⁻¹ (43% O, 40% Nb and 12% Ag). The lowest vibration that adds 0.1 or more is at 56 cm⁻¹ (70% Ag and 14% O), and adds 0.62. The polar vibrations' mean frequency, weighted by what each adds and taken over inverse squares, is 156 cm⁻¹. That leaves out those under 56 cm⁻¹, which together add only 0.04.", "The lowest optical vibration's kinetic energy is 72% Ag, 12% O and 10% Nb, and the highest one's 58% O and 42% P.", "The structure's symmetry forbids piezoelectricity."]}, "run_times": {"this_property": ["r²SCAN DFPT Γ-point phonons, permittivity and Born charges with their ground state (12 atoms, 96 k-points, further k-points of its own for the field's response): 28 s on 16 vCPUs (AMD EPYC)."]}}